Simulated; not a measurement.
{"formula": "Ba2Cu(PO4)2", "space_group": "C2/m", "property": "band gap", "method": {"name": "HSE06, without phonons or spin–orbit coupling", "program": "dft", "known_error": "In our tests on nine magnetic oxides of copper, HSE06's gap was always wider than the measured one, by 1.4 eV on average."}, "notes": ["Whether the gap is direct is judged in the zone of the magnetic cell, which is twice as large as the crystal's primitive cell and folds its bands.", "Excitations within a partly filled d shell can absorb light far below this gap.", "The remaining notes are on the crystal's structure and ground state.", "r²SCAN can choose the wrong magnetic order, or give one to a crystal that really has none."], "values": {"band_gap_eV": 4.15, "gap_type": "indirect", "least_direct_gap_eV": 4.21, "sizes_of_the_largest_moments_within_atomic_spheres_μB": {"Cu": 0.76}}, "structure": {"cell": {"a": 12.2, "b": 5.144, "c": 6.895, "beta": 105.63}, "sites": [["Ba", "4i", 0.3262, 0, 0.2853], ["Cu", "2a", 0, 0, 0], ["P", "4i", 0.3673, 0, 0.7985], ["O", "4i", 0.2455, 0, 0.6582], ["O", "4i", 0.4538, 0, 0.6767], ["O", "8j", 0.1216, 0.2559, 0.0626]], "relaxed_in": "r²SCAN", "starting_structure": "a calculated one from the Materials Project"}, "ground_state": {"method": "r²SCAN", "program": "dft", "energy_above_hull_meV_per_atom": 0, "band_gap_eV": 1.89, "magnetic_order": "antiferromagnetic"}, "run_times": {"this_property": ["HSE06 single point with band energies (26 atoms, 18 k-points, bands at 5 k-points, spin-polarised): 12 min on 16 vCPUs (AMD EPYC)."]}}